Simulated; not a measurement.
{"formula": "U2W3Si4", "space_group": "P2_1/c", "property": "Bader charges", "method": {"name": "r²SCAN, with Bader's analysis of the density", "program": "our DFT code", "known_error": "In our tests on over 100 crystals, our DFT code's and VASP's mean charges of an element differed by 0.01 e in the median, and by about 0.3 e at most, in perchlorates, where our DFT code's match a calculation with all the electrons."}, "notes": ["Sites are numbered by element in the order of the structure's list, and are given only where an element's atoms differ by 0.05 e or more.", "A Bader charge is not an oxidation state: in a salt it's usually smaller, and in an alloy it also counts how the atoms share the space.", "Our own script averages the atoms' charges, and gives any maximum of the density on a bond between two like atoms of a non-metal or metalloid to those atoms.", "Electrons between the atoms, as in an electride, count as an atom's unless the density has a maximum there.", "The values leave out spin–orbit coupling.", "The remaining notes are on the crystal's structure and ground state.", "A partly filled 5f shell has several states in r²SCAN, and a calculation can end in one that is up to 0.1 eV per atom above the lowest, with another gap and another ranking of the magnetic orders. In our tests, r²SCAN's volumes for metals with moments on uranium ran from 4% too small to 7% too large.", "DFT can miss strong correlation in the 5f bands of uranium, so the real states at the Fermi level may be quite different.", "r²SCAN can give a metal moments that are too large, or that the real one lacks, and can choose the wrong order."], "caution": "The crystal's structure or ground state is in some doubt; see the notes after the results.", "values": {"mean_charges_e": {"U": 1.24, "W": 0.2, "Si": -0.77}, "charges_of_unlike_sites_e": {"W1": 0.29, "W2": 0.15, "Si1": -0.72, "Si2": -0.82}, "mean_basin_volumes_Å3": {"U": 19.2, "W": 16.9, "Si": 15.5}}, "structure": {"cell": {"a": 6.877, "b": 6.907, "c": 6.733, "beta": 109.44}, "sites": [["U", "4e", 0.3121, 0.1656, 0.4418], ["W", "2a", 0, 0, 0], ["W", "4e", 0.2547, 0.6633, 0.2469], ["Si", "4e", 0.0024, 0.633, 0.869], ["Si", "4e", 0.4094, 0.5434, 0.6291]], "relaxed_in": "r²SCAN", "starting_structure": "a calculated one from the Materials Project"}, "ground_state": {"method": "r²SCAN", "program": "our DFT code", "energy_above_hull_meV_per_atom": 0, "magnetic_order": "ferromagnetic"}, "notes_on_the_results": {"notes": ["The remaining notes are on the crystal's structure and ground state.", "The ground state's moments on uranium are the spins alone, without the orbital moments that spin–orbit coupling brings. The real moments on uranium, and their order, may be quite different, and in many such metals they vanish."]}, "run_times": {"this_property": ["Our DFT code, r²SCAN single point with Bader charges (18 atoms, 320 k-points, spin-polarised): 3.4 min on 16 vCPUs (AMD EPYC)."]}}